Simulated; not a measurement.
{"material": "amorphous Zr₀.₉La₀.₁O₁.₁₉N₀.₅₁ on GaN", "family": "amorphous insulators on GaN and silicon carbide", "design": {"channel": "GaN", "host": "Zr", "guest": "La", "share": 0.1, "nitrogen": 0.3}, "what": "one cell of amorphous Zr₀.₉La₀.₁O₁.₁₉N₀.₅₁", "formula": "La4Zr35N20O46", "method": "Quenched from the melt with the learned potential PET-MAD, which also gave the vibrations, and relaxed with its cell in r²SCAN (our DFT code). The gap with vibrations is from one snapshot, so its difference from the gap at rest is noisy. A gap is at Γ. It passes over one filled level for every 20 anions, and up to as many empty ones that are spread over fewer than ten atoms. The optical permittivity is from r²SCAN in VASP.", "check_against_measurements": {"summary": "Barriers for holes were compared with 18 photoemission values from three groups, mostly of simple oxides on GaN. A change of insulator within one group's values was 0.63 eV off, against 1.03 eV for predicting no change, but among the metal oxides alone it was hardly better than predicting no change. Barriers for electrons failed the same check (1.6 eV off, no better than no change), and oxynitrides, the interface's own dipole and the other properties are unchecked.", "properties": {"barrier for holes": {"bar": "missed, with an error in a change of 0.63 eV, where 0.5 was allowed and predicting no change gives 1.03", "least_change_taken_as_resolved": "0.65 eV"}}, "failed": {"barrier for electrons": "an error in a change of 1.63 eV, against a bar of 0.50 and 1.60 for predicting no change"}}, "known_limit": "Against 12 measured cases on GaN and SiC, ten of this method's conduction edges were within about 0.8 eV, as often high as low. MgO's was about 3 eV too low, and that of an oxide of Al and Ti 1.5 eV too high. So a change in the barrier for electrons between insulators was no better than predicting none.", "caveats": ["By our own rule, a cell is partly crystallised if its cations' strongest Bragg peak is over half a perfect crystal's. Glassy ones have 0.15 to 0.4 of it, and some lie between.", "The hybrid's gaps of these glasses can miss those of real films by about 2 eV either way. Silica's is 9.9 eV against a measured 8.9 (Afanas'ev and Stesmans, 2000), and MgO's barriers on GaN are 2.3 eV for holes and 0.1 for electrons, against a measured 1.2 and 2.8 (Supardan and colleagues, 2019)."], "quench_ps": 13.8, "partly_crystallised": false, "density_g_cm3": 5.499, "optical_permittivity_zz": 5.464, "gap_ev": {"r2scan": 2.936, "hse06": 3.74, "dielectric_dependent_pbe0": 3.959, "dielectric_dependent_pbe0_with_vibrations": 3.821}, "cations": {"La": {"anions_around": 6.75, "median_bond_angstrom": 2.493}, "Zr": {"anions_around": 6.057, "median_bond_angstrom": 2.137}}, "largest_force_left_ev_angstrom": 0.042, "structure_from_learned_potential": {"lattice_angstrom": [[11.286, 0.0, 0.0], [0.0, 11.286, 0.0], [0.0, 0.0, 11.286]], "sites_fractional": [["O", 0.6573, 0.7706, 0.9777], ["O", 0.8426, 0.596, 0.8038], ["O", 0.1974, 0.8003, 0.0245], ["O", 0.9726, 0.3564, 0.9642], ["N", 0.3098, 0.0772, 0.6704], ["N", 0.5371, 0.0547, 0.0609], ["Zr", 0.6341, 0.3642, 0.1844], ["Zr", 0.3296, 0.1139, 0.4927], ["Zr", 0.8159, 0.0815, 0.2765], ["O", 0.3395, 0.1951, 0.2948], ["Zr", 0.8669, 0.7894, 0.3172], ["O", 0.6902, 0.7438, 0.7115], ["N", 0.1383, 0.5783, 0.9079], ["Zr", 0.6429, 0.6615, 0.1333], ["Zr", 0.6074, 0.1803, 0.4386], ["O", 0.708, 0.4906, 0.0684], ["Zr", 0.5208, 0.6494, 0.7255], ["O", 0.8211, 0.9193, 0.187], ["N", 0.6204, 0.7626, 0.2831], ["O", 0.8179, 0.9487, 0.8828], ["Zr", 0.0727, 0.7424, 0.9001], ["Zr", 0.6818, 0.132, 0.9505], ["Zr", 0.9443, 0.2813, 0.1336], ["O", 0.4729, 0.8282, 0.765], ["N", 0.0325, 0.0721, 0.9098], ["N", 0.2572, 0.7824, 0.607], ["Zr", 0.3301, 0.6693, 0.0336], ["O", 0.2224, 0.5762, 0.1493], ["O", 0.3472, 0.9468, 0.9072], ["N", 0.9779, 0.5006, 0.4345], ["La", 0.0633, 0.7226, 0.56], ["O", 0.4838, 0.5736, 0.0796], ["O", 0.4436, 0.5506, 0.3936], ["N", 0.8712, 0.3898, 0.6527], ["Zr", 0.4773, 0.4332, 0.9557], ["N", 0.9985, 0.4653, 0.1836], ["Zr", 0.8546, 0.5029, 0.2939], ["N", 0.4545, 0.3384, 0.1424], ["O", 0.9812, 0.1718, 0.2836], ["La", 0.4964, 0.9239, 0.2634], ["N", 0.981, 0.1549, 0.6628], ["O", 0.3853, 0.2933, 0.5072], ["O", 0.8038, 0.2165, 0.8299], ["Zr", 0.3, 0.9036, 0.7288], ["Zr", 0.7975, 0.569, 0.6192], ["Zr", 0.1169, 0.5656, 0.3042], ["La", 0.61, 0.9323, 0.6352], ["N", 0.8237, 0.1357, 0.0821], ["O", 0.1443, 0.8948, 0.8222], ["N", 0.4867, 0.0378, 0.468], ["Zr", 0.3961, 0.1622, 0.1113], ["O", 0.2056, 0.6015, 0.45], ["Zr", 0.0383, 0.3957, 0.5725], ["Zr", 0.133, 0.4525, 0.0405], ["O", 0.6196, 0.2468, 0.616], ["O", 0.2927, 0.0068, 0.1559], ["O", 0.9299, 0.7803, 0.9937], ["O", 0.297, 0.4202, 0.9656], ["N", 0.4206, 0.3521, 0.7772], ["O", 0.2154, 0.3987, 0.3194], ["O", 0.5182, 0.7434, 0.5393], ["O", 0.8279, 0.6606, 0.1981], ["Zr", 0.1928, 0.9922, 0.9934], ["Zr", 0.2526, 0.4939, 0.7765], ["O", 0.6601, 0.5238, 0.2787], ["O", 0.7957, 0.1689, 0.4587], ["O", 0.3206, 0.8128, 0.3329], ["O", 0.8955, 0.9642, 0.3931], ["Zr", 0.8022, 0.2133, 0.642], ["O", 0.6425, 0.0887, 0.2847], ["Zr", 0.9524, 0.9792, 0.7422], ["Zr", 0.7937, 0.7601, 0.8584], ["N", 0.0507, 0.7573, 0.3231], ["Zr", 0.171, 0.9009, 0.2759], ["O", 0.3879, 0.5484, 0.6425], ["O", 0.805, 0.3266, 0.2449], ["O", 0.1036, 0.25, 0.4758], ["O", 0.1288, 0.2681, 0.1243], ["Zr", 0.159, 0.2279, 0.301], ["O", 0.615, 0.2965, 0.9734], ["N", 0.162, 0.3201, 0.7682], ["Zr", 0.0114, 0.077, 0.4863], ["N", 0.173, 0.0406, 0.3934], ["Zr", 0.4004, 0.3851, 0.3248], ["O", 0.7936, 0.0167, 0.6566], ["O", 0.5917, 0.5265, 0.8424], ["O", 0.9537, 0.7882, 0.7545], ["O", 0.1186, 0.5331, 0.6586], ["O", 0.445, 0.8002, 0.0823], ["Zr", 0.5136, 0.9074, 0.9473], ["Zr", 0.3479, 0.7, 0.4771], ["Zr", 0.3057, 0.215, 0.795], ["Zr", 0.0104, 0.2326, 0.829], ["O", 0.037, 0.9349, 0.588], ["La", 0.777, 0.426, 0.8864], ["O", 0.2891, 0.1592, 0.9668], ["O", 0.3801, 0.6184, 0.8649], ["N", 0.8011, 0.6736, 0.46], ["O", 0.0679, 0.9653, 0.1309], ["Zr", 0.4973, 0.39, 0.6146], ["Zr", 0.9116, 0.9718, 0.0373], ["O", 0.5991, 0.0254, 0.8301], ["Zr", 0.6165, 0.6387, 0.4187], ["N", 0.6288, 0.5269, 0.5957], ["N", 0.5711, 0.3292, 0.3575]]}, "structure_after_r2scan": {"lattice_angstrom": [[11.578, -0.07, -0.145], [-0.07, 11.097, -0.076], [-0.145, -0.076, 11.2]], "sites_fractional": [["O", 0.6549, 0.7634, 0.9809], ["O", 0.8352, 0.5965, 0.8211], ["O", 0.1943, 0.8002, 0.0309], ["O", 0.9686, 0.3584, 0.9641], ["N", 0.3062, 0.0747, 0.6659], ["N", 0.5408, 0.046, 0.0597], ["Zr", 0.638, 0.3405, 0.2067], ["Zr", 0.3345, 0.107, 0.4892], ["Zr", 0.8125, 0.0968, 0.281], ["O", 0.3406, 0.1954, 0.295], ["Zr", 0.8649, 0.7953, 0.3194], ["O", 0.6899, 0.7436, 0.7158], ["N", 0.1374, 0.578, 0.9029], ["Zr", 0.6434, 0.6528, 0.1357], ["Zr", 0.5975, 0.1883, 0.4443], ["O", 0.6751, 0.4679, 0.0649], ["Zr", 0.5184, 0.6524, 0.7229], ["O", 0.8199, 0.9297, 0.1899], ["N", 0.6212, 0.7593, 0.2854], ["O", 0.8167, 0.9554, 0.8899], ["Zr", 0.0687, 0.7415, 0.9032], ["Zr", 0.6839, 0.1219, 0.9465], ["Zr", 0.9466, 0.2875, 0.1368], ["O", 0.472, 0.8326, 0.757], ["N", 0.0344, 0.0667, 0.9044], ["N", 0.2596, 0.7865, 0.5947], ["Zr", 0.3263, 0.6601, 0.0283], ["O", 0.216, 0.5787, 0.1485], ["O", 0.3469, 0.9519, 0.9051], ["N", 0.9913, 0.4981, 0.4307], ["La", 0.0709, 0.7171, 0.5586], ["O", 0.4812, 0.5778, 0.078], ["O", 0.4429, 0.558, 0.3788], ["N", 0.8676, 0.3997, 0.6489], ["Zr", 0.488, 0.4263, 0.9671], ["N", 0.9963, 0.4724, 0.1782], ["Zr", 0.8602, 0.5092, 0.299], ["N", 0.4639, 0.3327, 0.1459], ["O", 0.9813, 0.1723, 0.29], ["La", 0.4953, 0.9155, 0.258], ["N", 0.9802, 0.1638, 0.655], ["O", 0.3997, 0.2848, 0.5107], ["O", 0.8069, 0.215, 0.8272], ["Zr", 0.2998, 0.9001, 0.7272], ["Zr", 0.7904, 0.5784, 0.6295], ["Zr", 0.1187, 0.5635, 0.301], ["La", 0.6103, 0.932, 0.6313], ["N", 0.8267, 0.1445, 0.0832], ["O", 0.1488, 0.8833, 0.8192], ["N", 0.4903, 0.0328, 0.4606], ["Zr", 0.4036, 0.1531, 0.1136], ["O", 0.2107, 0.6018, 0.4462], ["Zr", 0.0343, 0.3926, 0.5713], ["Zr", 0.1347, 0.4504, 0.0345], ["O", 0.6213, 0.2456, 0.6253], ["O", 0.2958, 0.0045, 0.1552], ["O", 0.9312, 0.7864, 0.9983], ["O", 0.3075, 0.4502, 0.9761], ["N", 0.4088, 0.3514, 0.7856], ["O", 0.2203, 0.3971, 0.3133], ["O", 0.5189, 0.7413, 0.5376], ["O", 0.8248, 0.663, 0.1944], ["Zr", 0.1946, 0.9894, 0.9918], ["Zr", 0.2598, 0.4959, 0.7777], ["O", 0.6719, 0.5195, 0.2799], ["O", 0.7776, 0.172, 0.4593], ["O", 0.3215, 0.8108, 0.3239], ["O", 0.8889, 0.9731, 0.3989], ["Zr", 0.8039, 0.2172, 0.64], ["O", 0.6415, 0.1423, 0.2677], ["Zr", 0.9475, 0.9759, 0.7377], ["Zr", 0.7911, 0.765, 0.8695], ["N", 0.0447, 0.7587, 0.3237], ["Zr", 0.1715, 0.8938, 0.2691], ["O", 0.3912, 0.5431, 0.6387], ["O", 0.8155, 0.3303, 0.2554], ["O", 0.1128, 0.2507, 0.4754], ["O", 0.1229, 0.2666, 0.123], ["Zr", 0.1617, 0.2239, 0.299], ["O", 0.6053, 0.2784, 0.9475], ["N", 0.1624, 0.3202, 0.7909], ["Zr", 0.0215, 0.0752, 0.4846], ["N", 0.1765, 0.0371, 0.3893], ["Zr", 0.4006, 0.3855, 0.3212], ["O", 0.7949, 0.015, 0.657], ["O", 0.5802, 0.5175, 0.8332], ["O", 0.9463, 0.7872, 0.7556], ["O", 0.1276, 0.5246, 0.6547], ["O", 0.439, 0.8004, 0.0781], ["Zr", 0.5081, 0.8995, 0.9444], ["Zr", 0.3506, 0.7013, 0.4691], ["Zr", 0.3011, 0.2102, 0.7984], ["Zr", 0.0112, 0.2325, 0.8316], ["O", 0.0374, 0.9332, 0.5895], ["La", 0.7709, 0.4192, 0.891], ["O", 0.2927, 0.1633, 0.9738], ["O", 0.3712, 0.6421, 0.8521], ["N", 0.8044, 0.6659, 0.4586], ["O", 0.0729, 0.9737, 0.1309], ["Zr", 0.5, 0.3872, 0.6311], ["Zr", 0.9156, 0.9793, 0.043], ["O", 0.6022, 0.0129, 0.8281], ["Zr", 0.6152, 0.6288, 0.4191], ["N", 0.6277, 0.528, 0.5961], ["N", 0.5684, 0.3466, 0.3723]]}, "run_times": ["r²SCAN and HSE06 on the channel's crystal in our DFT code (4 atoms): 11 s on 16 vCPUs (Intel Xeon).", "melt, quench and vibrations of the glass with PET-MAD, 6 runs (105 atoms): 1,025 to 2,297 s each on 4 vCPUs (AMD EPYC, Intel Xeon).", "r²SCAN relaxation of the glass in our DFT code, 6 runs (105 atoms): 281 to 711 s each on 16 vCPUs (AMD EPYC, Intel Xeon).", "levels of the glass in our DFT code, once with HSE06 and twice with dielectric-dependent PBE0, 6 runs (105 atoms): 314 to 568 s each on 16 vCPUs (AMD EPYC, Intel Xeon).", "melt and quench of the insulator on the channel with PET-MAD, 10 runs (284 atoms): 699 to 1,599 s each on 16 vCPUs (AMD EPYC, Intel Xeon).", "r²SCAN relaxation of the stack in our DFT code, 10 runs (374 atoms): 461 to 2,555 s each on 16 vCPUs (AMD EPYC, Intel Xeon)."]}